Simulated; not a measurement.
{"formula": "RbYbSiS4", "space_group": "P2_12_12_1", "property": "relaxed structure and formation energy", "method": {"name": "r²SCAN+rVV10", "program": "our DFT code", "known_error": "On compounds with a large volume per atom in our tests, it missed measured formation enthalpies by 0.06 eV per atom and volumes by 1.7% on average. Its competing phases and elements may have used any of our builds. Put on one zero, their energies agreed within 0.13 meV per atom in nine of ten, but about one magnetic run in fifty ended in another state."}, "notes": ["The values with spin–orbit coupling rest on a further run, with no atom moved and the spins started along c. All the others leave it out. In our tests on six compounds, our DFT code and VASP differed by 0.01 eV per atom on average in the coupling's effect on the formation energy.", "The hull is built from a list of measured and predicted phases of these elements, in the same method. Most of those were relaxed by a learned potential and then loosely by DFT, which in a few left the potential's cell as it was.", "A label such as S1 counts that element's sites, in the structure's order.", "The formation energy is relative to bcc Rb, fcc Yb, diamond Si and orthorhombic S₈.", "r²SCAN binds trivalent Yb too weakly, by about 0.6 eV for each Yb atom beyond its usual error, and divalent YbCl₂ by 0.4, in our tests against measurement. It also puts Yb's filled 4f levels too high, which narrows the gap of a compound of divalent Yb or closes it.", "Its gap is called direct or indirect in the zone of the magnetic cell, which is twice as large as the crystal's primitive cell and folds its bands.", "Beside the open 4f shell of trivalent Ce, Eu or Yb, the gap in r²SCAN+rVV10 usually opens at the 4f levels, and was 4 to 8 times too narrow in our tests on five oxides.", "r²SCAN+rVV10 can choose the wrong magnetic order, or give one to a crystal that really has none."], "caution": "Some of these results are doubtful; see the notes after them.", "values": {"formation_energy_eV_per_atom": -1.527, "energy_above_hull_meV_per_atom": 0, "cohesive_energy_eV_per_atom": 4.41, "band_gap_eV": 0.24, "gap_is_direct": true, "least_direct_gap_eV": 0.24, "density_g_per_cm3": 3.94, "volume_Å3_per_atom": 24.97, "magnetic_order": "antiferromagnetic", "kind_of_order_is_decided_in_this_method": true, "net_moment_μB_per_formula_unit": 0.0, "formation_energy_with_spin_orbit_eV_per_atom": -1.537, "band_gap_with_spin_orbit_eV": 0.24, "dimensions_of_bonding": 3, "is_polar": false, "nearest_neighbours_Å": {"Si–S": 2.1, "Yb–S": 2.73, "Rb–S": 3.25}, "neighbours": {"Rb": "9 S (8 at 3.25 to 3.67 and 1 at 4.12 Å) and 3 Si (1 at 3.82, 1 at 4.12 and 1 at 4.21 Å) [1 more S at 4.47 Å]", "Yb": "7 S at 2.73 to 2.87 Å", "Si": "4 S (1 at 2.10, 2 at 2.12 and 1 at 2.13 Å) [SiS₄ tetrahedron, angles 103 to 116°]", "S1": "1 Si at 2.10 Å, 1 Yb at 2.76 Å and 4 Rb (3 at 3.38 to 3.51 and 1 at 4.12 Å)", "S2 and S4": "1 Si at 2.12 to 2.13 Å, 2 Yb at 2.76 to 2.87 Å and 2 Rb at 3.42 to 3.67 Å", "S3": "1 Si at 2.12 Å, 2 Yb at 2.73 and 2.86 Å and 1 Rb at 3.25 Å"}, "shortest_distances_of_other_pairs_Å": {"Yb–Si": 3.33}, "lowest_mixture_of_other_formulas": [{"formula": "Rb2Si2S5", "space_group": "C2/c", "share_of_atoms": 0.643, "formation_energy_eV_per_atom": -1.181, "structure_is_by_analogy": true}, {"formula": "Yb3S4", "space_group": "I-43d", "share_of_atoms": 0.333, "formation_energy_eV_per_atom": -2.28, "structure_is_by_analogy": true}, {"formula": "S", "share_of_atoms": 0.024}], "energy_above_that_mixture_meV_per_atom": -8}, "structure": {"cell": {"a": 6.322, "b": 6.598, "c": 16.765}, "sites": [["Rb", "4a", 0.0201, 0.0072, 0.0316], ["Yb", "4a", 0.2124, 0.032, 0.7754], ["Si", "4a", 0.2127, 0.5161, 0.1643], ["S", "4a", 0.05, 0.0149, 0.4123], ["S", "4a", 0.0614, 0.2521, 0.6433], ["S", "4a", 0.102, 0.5727, 0.2816], ["S", "4a", 0.1049, 0.7529, 0.653]], "relaxed_in": "r²SCAN+rVV10", "before_relaxation": {"source": "a guess, made by putting other elements into another crystal's structure, and relaxing or resizing it with learned potentials", "space_group": "P2_12_12_1", "cell": {"a": 6.37, "b": 6.629, "c": 17.193}, "sites": [["Rb", "4a", 0.0374, 0.002, 0.0325], ["Yb", "4a", 0.2125, 0.037, 0.7739], ["Si", "4a", 0.2107, 0.5134, 0.167], ["S", "4a", 0.0509, 0.0086, 0.4074], ["S", "4a", 0.0667, 0.2556, 0.6453], ["S", "4a", 0.1008, 0.5716, 0.2812], ["S", "4a", 0.1049, 0.7523, 0.6556]]}}, "notes_on_the_results": {"notes": ["DFT reaches this structure both by itself and after a learned potential has taken the relaxation's first steps. No distortion of lower symmetry was looked for, except any that an order of spins or orbitals brings, so the crystal may be unstable against one.", "Through its 7 S, Yb shares edges with 2 Yb and 3 Si, and corners with 2 Yb and 1 Si. Through its 4 S, Si shares edges with 3 Yb, and a corner with 1 Yb. That count leaves out Rb.", "Learned potentials relaxed some other structures of this formula and put them higher, and DFT didn't calculate them, so one may still be lower.", "Spin–orbit coupling changes the gap by at most a third, and on average narrows the direct gaps by under a third of the least one, so the bands are taken not to be inverted by it. Its band edges weren't searched for again with spin–orbit coupling, so its gap with that may be too wide."]}, "run_times": {"relaxation_and_ground_state": ["The learned potential PET-MAD, first guess at the structure, which DFT may not use (28 atoms): 17 s on 4 vCPUs (AMD EPYC).", "Our DFT code, r²SCAN+rVV10 single point, 26 runs (spin-polarised): from 12 s (28 atoms, 18 k-points, light settings) to 96 s (28 atoms, 64 k-points) on 16 vCPUs, summing to 16 min.", "Our DFT code, r²SCAN+rVV10 single point (28 atoms, 18 k-points, light settings): 42 s on 4 vCPUs (Intel Xeon).", "Our DFT code, r²SCAN+rVV10 relaxation, 3 runs (28 atoms, spin-polarised): from 45 s (18 k-points, 5 steps) to 2.4 min (60 k-points, 9 steps) on 16 vCPUs (Intel Xeon), summing to 4.2 min.", "Our DFT code, r²SCAN+rVV10 single point with band energies, 3 runs (56 atoms, spin-polarised): from 72 s (8 k-points, bands at 12 k-points) to 3.6 min (32 k-points, bands at 40 k-points) on 16 vCPUs (Intel Xeon), summing to 7.3 min.", "Our DFT code, r²SCAN+rVV10+SOC single point with band energies (56 atoms, 8 k-points, bands at 12 k-points): 5.5 min on 16 vCPUs (Intel Xeon).", "Together these used 9.0 vCPU-hours."]}}